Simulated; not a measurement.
{"material": "amorphous Si₆₈K₂₂P₁₀ oxide", "family": "silicate glasses and oxynitrides", "design": {"base": "Si", "second": "P", "second_percent": 10, "third": "K", "third_percent": 22, "fourth": null, "fourth_percent": 0, "nitrogen": 0}, "nominal_atomic_percent": {"K": 8.09, "O": 63.24, "P": 3.68, "Si": 25.0}, "method": "One cell of this glass, which learned potentials quenched from the melt and DFT then relaxed. One cell's values scatter about the glass's. Springs kept the hot anions from pairing. So fast a quench leaves more disorder than a real glass has, and the composition may really crystallise or unmix. VASP then calculated the cells in r²SCAN+rVV10 at one k-point, without spin. A cell counts as relaxed if no force is over 0.15 eV/Å. A learned potential proposes how the ions follow a strain or a field, and directions in which it slides are pinned. That can leave one cell's modulus a fifth too high. The moduli are Voigt's averages, an upper bound. Neighbours are counted within 1.32 times the cation's usual distance to its three nearest anions, and their means are over the cations. The mean bond length averages each kind of bond's median. The formation energy is from the elements' crystals and molecules, whose runs had their own cutoff and k-meshes, with no correction. The electrons' responses are plain r²SCAN's. The spectrum is of independent electrons on a finer mesh, with the empty bands raised by HSE06's shift. Tauc's line is fitted where α is 30,000 to 200,000 per cm, and no gap is given where it ends well below the cells' lowest transitions. The index is at 633 nm, from ε∞ in a finite field, with that spectrum's dispersion.", "check_against_measurements": {"summary": "Against measurements on dense films and bulk glasses of oxides and oxynitrides, this method's mean error, and its root-mean-square error in a change, were: density 1% low and 5% (45 cases); Young's modulus 18% low and 21% (29 cases); index 1% high and 3% (34 cases); dielectric constant κ 3% low and 37% (76 cases); Tauc gap 13% low and 23% (31 cases, and 1 with no value). Over amorphous materials of all sorts, they were 1% high and 2% for 50 bond lengths, and 1% high and 13% for 53 coordination numbers. No formation energy or thermal conductivity was compared.", "properties": {"density": {"bar": "met", "least_change_taken_as_resolved": "12%"}, "Young's modulus": {"bar": "missed, with an error in a change of 21% (23% among films), against a bar of 11% and 64% for predicting no change", "least_change_taken_as_resolved": "26%"}, "refractive index": {"bar": "missed, with an error in a change of 4.1% among films, against a bar of 3.5% and 19% for predicting no change", "least_change_taken_as_resolved": "7%"}, "dielectric constant κ": {"bar": "missed, with an error in a change of 37% (45% among films), against a bar of 15% and 90% for predicting no change", "least_change_taken_as_resolved": "45%"}, "Tauc gap": {"bar": "missed, with an error in a change of 23%, against a bar of 9% and 39% for predicting no change", "least_change_taken_as_resolved": "26%"}, "mean bond length": {"bar": "missed, with an error in a change of 2.7% among films, against a bar of 2% and 22% for predicting no change", "least_change_taken_as_resolved": "4%"}, "mean coordination number": {"bar": "missed, with an error in a change of 13% (15% among films), against a bar of 10% and 69% for predicting no change", "least_change_taken_as_resolved": "17%"}}}, "atoms_in_the_cell": {"K": 8, "O": 64, "P": 4, "Si": 25}, "density_g_per_cm3": 2.082, "youngs_modulus_gpa": 37.61, "mean_coordination": 4.459, "mean_bond_length_angstrom": 2.024, "formation_energy_ev_per_atom": -2.797, "static_dielectric_constant": 4.522, "refractive_index": 1.431, "tauc_gap_ev": 6.641, "bulk_modulus_gpa": 20.966, "shear_modulus_gpa": 15.658, "electronic_dielectric_constant": 2.024, "hse06_gap_between_levels_at_gamma_ev": 5.302, "failures": [], "structure_from_the_learned_potential": {"cubic_cell_side_angstrom": 11.984, "positions_angstrom": {"K": [[0.92, 0.125, 6.229], [11.289, 4.251, 7.746], [4.277, 9.324, 7.403], [8.803, 1.242, 7.162], [10.873, 7.762, 6.966], [6.793, 4.684, 6.479], [9.992, 3.768, 0.73], [2.356, 6.679, 5.783]], "O": [[6.627, 0.436, 10.453], [5.094, 2.653, 10.341], [4.751, 10.394, 3.693], [1.602, 2.577, 4.099], [5.083, 8.759, 1.588], [11.546, 2.333, 6.167], [10.878, 11.614, 8.112], [4.348, 4.286, 8.411], [2.794, 9.086, 9.993], [11.323, 3.769, 3.785], [7.671, 2.755, 11.117], [5.754, 1.665, 0.606], [3.23, 0.553, 4.169], [10.512, 6.403, 9.688], [10.923, 7.038, 0.216], [7.702, 8.513, 1.283], [3.288, 11.74, 7.334], [1.885, 3.679, 1.614], [0.35, 10.951, 2.345], [9.942, 9.824, 0.548], [3.733, 3.425, 3.675], [8.931, 5.892, 7.688], [7.559, 3.076, 8.595], [9.98, 8.12, 2.485], [8.747, 10.486, 2.732], [11.515, 1.007, 3.864], [8.032, 0.9, 3.252], [4.476, 11.288, 1.209], [5.171, 1.705, 7.901], [7.0, 2.71, 4.719], [1.862, 2.277, 11.344], [5.823, 6.132, 9.431], [0.533, 8.37, 1.815], [9.818, 2.707, 9.752], [10.931, 11.503, 10.677], [10.669, 8.892, 10.255], [3.512, 2.162, 6.093], [0.792, 10.553, 9.381], [2.881, 2.199, 9.012], [9.408, 2.294, 4.726], [1.512, 7.929, 7.88], [11.428, 5.994, 2.544], [6.314, 10.091, 11.678], [2.7, 11.86, 10.492], [0.604, 1.393, 1.421], [0.883, 7.355, 10.437], [3.274, 1.524, 1.463], [6.097, 7.502, 11.446], [10.2, 0.5, 1.694], [5.411, 0.872, 3.021], [5.327, 0.18, 5.69], [6.007, 8.673, 9.17], [7.908, 11.909, 0.695], [0.548, 1.032, 9.45], [1.373, 10.163, 0.005], [8.54, 10.577, 10.439], [8.007, 7.294, 9.867], [2.68, 9.663, 2.26], [11.68, 6.044, 5.31], [8.528, 4.814, 10.198], [4.55, 6.574, 7.09], [8.407, 3.3, 2.6], [1.593, 5.22, 3.708], [3.196, 6.509, 9.438]], "P": [[6.447, 7.476, 9.894], [8.123, 2.447, 3.783], [8.437, 3.276, 9.786], [11.709, 11.695, 9.326]], "Si": [[9.06, 9.223, 1.783], [4.744, 0.877, 1.548], [11.899, 5.294, 3.963], [11.675, 0.461, 2.366], [1.218, 9.809, 1.584], [2.002, 10.381, 10.504], [11.245, 7.374, 1.776], [8.707, 0.019, 2.106], [4.769, 11.947, 4.199], [2.068, 7.693, 9.325], [4.246, 10.012, 2.18], [8.953, 6.075, 9.226], [11.283, 7.424, 10.664], [1.915, 2.196, 0.955], [4.418, 5.926, 8.502], [3.105, 2.144, 4.555], [6.288, 1.902, 11.092], [10.001, 10.165, 10.966], [7.343, 11.259, 11.299], [6.295, 8.718, 0.517], [2.067, 1.323, 10.062], [4.42, 2.758, 8.882], [2.199, 3.84, 3.196], [4.275, 0.856, 6.83], [11.056, 2.407, 4.686]]}}, "structure_relaxed_by_dft": {"cubic_cell_side_angstrom": 11.994, "positions_angstrom": {"K": [[0.932, 0.143, 6.241], [11.328, 4.279, 7.724], [4.328, 9.348, 7.436], [8.909, 1.289, 7.212], [10.871, 7.778, 7.016], [6.793, 4.644, 6.486], [10.021, 3.869, 0.744], [2.352, 6.734, 5.769]], "O": [[6.608, 0.432, 10.459], [5.109, 2.67, 10.347], [4.746, 10.4, 3.696], [1.582, 2.576, 4.119], [5.086, 8.764, 1.585], [11.527, 2.325, 6.171], [10.917, 11.621, 8.117], [4.342, 4.296, 8.416], [2.808, 9.096, 10.001], [11.323, 3.774, 3.794], [7.691, 2.735, 11.13], [5.759, 1.673, 0.609], [3.219, 0.549, 4.163], [10.533, 6.408, 9.698], [10.926, 7.051, 0.218], [7.71, 8.527, 1.259], [3.286, 11.744, 7.364], [1.878, 3.675, 1.626], [0.339, 10.962, 2.34], [9.95, 9.843, 0.547], [3.722, 3.412, 3.677], [8.928, 5.861, 7.714], [7.545, 3.101, 8.628], [9.987, 8.131, 2.485], [8.743, 10.497, 2.734], [11.501, 1.02, 3.846], [8.041, 0.928, 3.212], [4.499, 11.296, 1.204], [5.17, 1.716, 7.904], [6.986, 2.727, 4.659], [1.869, 2.288, 11.352], [5.832, 6.125, 9.429], [0.53, 8.381, 1.821], [9.812, 2.657, 9.727], [10.94, 11.517, 10.679], [10.683, 8.904, 10.262], [3.494, 2.148, 6.103], [0.802, 10.563, 9.403], [2.887, 2.207, 9.023], [9.395, 2.299, 4.722], [1.507, 7.931, 7.895], [11.44, 6.004, 2.554], [6.302, 10.081, 11.654], [2.712, 11.876, 10.514], [0.602, 1.396, 1.415], [0.891, 7.371, 10.457], [3.273, 1.512, 1.458], [6.09, 7.492, 11.449], [10.202, 0.483, 1.669], [5.407, 0.869, 3.028], [5.312, 0.185, 5.697], [6.059, 8.656, 9.172], [7.891, 11.889, 0.687], [0.56, 1.025, 9.465], [1.372, 10.165, 0.003], [8.545, 10.584, 10.436], [8.017, 7.251, 9.911], [2.68, 9.685, 2.256], [11.664, 6.05, 5.328], [8.592, 4.782, 10.237], [4.547, 6.59, 7.094], [8.45, 3.323, 2.594], [1.58, 5.217, 3.734], [3.21, 6.524, 9.456]], "P": [[6.465, 7.457, 9.907], [8.132, 2.461, 3.759], [8.449, 3.259, 9.803], [11.731, 11.7, 9.336]], "Si": [[9.063, 9.234, 1.78], [4.749, 0.878, 1.549], [11.895, 5.299, 3.978], [11.674, 0.462, 2.35], [1.216, 9.821, 1.584], [2.017, 10.393, 10.519], [11.253, 7.385, 1.781], [8.706, 0.014, 2.086], [4.762, 11.953, 4.203], [2.077, 7.707, 9.341], [4.251, 10.021, 2.176], [8.974, 6.053, 9.256], [11.298, 7.437, 10.674], [1.917, 2.195, 0.955], [4.42, 5.936, 8.508], [3.091, 2.138, 4.562], [6.291, 1.902, 11.102], [10.007, 10.18, 10.972], [7.332, 11.254, 11.291], [6.292, 8.717, 0.504], [2.076, 1.327, 10.075], [4.426, 2.77, 8.89], [2.187, 3.839, 3.21], [4.269, 0.85, 6.847], [11.045, 2.406, 4.683]]}}, "run_times": ["melt and quench on the learned potential PET-MAD-S 1.6 (with VASP's single points, to correct its pressure), 6 runs (101 to 102 atoms): 7,826 to 13,960 s each on 4 vCPUs (AMD EPYC).", "r²SCAN+rVV10 relaxation in VASP, 6 runs (101 to 102 atoms): 372 to 1,907 s each on 16 vCPUs (AMD EPYC).", "r²SCAN response to a field in VASP, 4 runs (101 to 102 atoms): 1,896 to 2,676 s each on 16 vCPUs (AMD EPYC).", "r²SCAN response to a field in VASP (again, by damped steps, as the Born charges had missed their sum rule) (101 atoms): 2,874 s on 16 vCPUs (AMD EPYC).", "r²SCAN+rVV10 force constants in VASP, 4 runs (101 to 102 atoms): 452 to 843 s each on 16 vCPUs (AMD EPYC, Intel Xeon).", "r²SCAN+rVV10 elastic constants in VASP, 6 runs (101 to 102 atoms): 938 to 1,898 s each on 16 vCPUs (AMD EPYC, Intel Xeon).", "HSE06 levels in VASP, 4 runs (101 to 102 atoms): 198 to 318 s each on 16 vCPUs (AMD EPYC).", "r²SCAN optical spectrum in VASP, 4 runs (101 to 102 atoms): 793 to 1,054 s each on 16 vCPUs (AMD EPYC)."]}